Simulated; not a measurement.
{"formula": "LaRhGe2Si", "space_group": "I4mm", "property": "Bader charges", "method": {"name": "r²SCAN, with Bader's analysis of the density", "program": "our DFT code", "known_error": "In our tests on over 100 crystals, our DFT code's and VASP's mean charges of an element differed by 0.01 e in the median, and by about 0.3 e at most, in perchlorates, where our DFT code's match a calculation with all the electrons."}, "notes": ["A Bader charge is not an oxidation state: in a salt it's usually smaller, and in an alloy it also counts how the atoms share the space.", "Our own script averages the atoms' charges, and gives any maximum of the density on a bond between two like atoms of a non-metal or metalloid to those atoms.", "Electrons between the atoms, as in an electride, count as an atom's unless the density has a maximum there."], "values": {"mean_charges_e": {"La": 1.57, "Rh": -1.04, "Ge": -0.16, "Si": -0.21}, "mean_basin_volumes_Å3": {"La": 21.2, "Rh": 20.5, "Ge": 18.1, "Si": 18.1}}, "structure": {"cell": {"a": 4.402, "c": 9.911}, "sites": [["La", "2a", 0, 0, 0], ["Rh", "2a", 0, 0, 0.3496], ["Ge", "4b", 0, 0.5, 0.2382], ["Si", "2a", 0, 0, 0.584]], "relaxed_in": "r²SCAN", "starting_structure": "a calculated one from the Open Quantum Materials Database"}, "ground_state": {"method": "r²SCAN", "program": "our DFT code", "energy_above_hull_meV_per_atom": 13, "magnetic_order": "none"}, "run_times": {"this_property": ["Our DFT code, r²SCAN single point with Bader charges (5 atoms, 972 k-points): 19 s on 4 vCPUs (AMD EPYC)."]}}